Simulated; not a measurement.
{"reaction": "[Fe(H₂O)₆]²⁺ + I⁻ ⇌ [FeI(H₂O)₅]⁺ + H₂O", "what": "Binding of I⁻, to give Fe(II) with 1 × iodide, at a net charge of +1", "ligand": {"name": "iodide", "as_a_neutral_molecule": "HI", "SMILES_without_its_movable_protons,_and_with_its_donors_numbered": "[I-:1]"}, "about": "An equilibrium in water at 25 °C and infinite dilution, of the sort that decides what wet etches, cleans and polishes dissolve and keep in solution. A complex here has one central atom, and is given in its lowest form found, with whatever number of bound waters that has. Ions and ligands are crossed to fill series, so many of these species would really precipitate, polymerise or react further, or form too slowly to be seen, and none of that is considered.", "series": ["Binding of I⁻, to give M(II) with 1 × iodide, at a net charge of +1", "Binding of L, with a charge of −1, to give Fe(II) with 1 × L, at a net charge of +1", "Binding of I⁻, to give Fe(II) with n × iodide, at a net charge of +2 − n"], "method": {"solvent": "There are two models of the water, both inside a continuum. The fuller one gives each solute 12 explicit outer waters, beyond any that are bound to its centre. The other has no outer waters. The continuum has no hydrogen bonds, and hydrates small or highly charged ions too weakly, so without outer waters a reaction that neutralises charge is often too favourable by many powers of ten.", "structures": "The learned potential OrbMol-v2, with a cheap continuum and corrections from DFT, searched the number of bound waters, the donors, the protons' places, the shape and the conformation. The lowest forms were then relaxed in B3LYP-D4 by PySCF, in C-PCM water with SMD's radii, with def2-SVP on H to F, def2-TZVP on heavier atoms (less the main groups' f functions), and diffuse functions on N, chalcogens and halogens. They were ranked by their free energy in ωB97M-V, the main method, less 8 kJ/mol for each bound water, which is our estimate of its gain from outer waters. The lowest was given outer waters, as were any close second and any likely form with one or two more bound waters, which may last only among outer ones. The lowest of those was then taken, by that method and the potential's vibrations, or by DFT's own where those were in doubt. It's used in every method. The model with no outer waters uses the form from which that cluster was begun, which needn't be its own lowest. Except under its clusters, a species is described below as it is with no outer waters.", "outer_waters": "The learned potential searched about 250 arrangements of the outer waters on that form, and B3LYP-D4 relaxed the whole of the likeliest cluster in which the solute keeps its protons and ligands. Its vibrations are from one-sided differences of DFT's forces, less the potential's estimate of their anharmonic error. A solute X has the chemical potential of X(H₂O)₁₂, less that of (H₂O)₁₂ at a twelfth of the liquid's concentration. One minimum so stands for the liquid's many arrangements. Bound waters may come off as it relaxes, which leaves more than 12 outer ones, and those further ones are subtracted at water's own chemical potential. The solute's conformation isn't searched again among the waters, so it may keep an inner hydrogen bond that they would really open. A free ligand, or an ion with only water's ligands, usually has the mean of two or three independent searches. Any CCSD(T) value with outer waters is ωB97M-V's, plus what CCSD(T) changes in the reaction without them, in which each proton is for this counted as H₃O⁺ less H₂O. There is none if a species has another form among the waters.", "free_energies": "All methods share the terms for nuclear motion: a rigid rotor with B3LYP-D4's unscaled harmonic vibrations, from differences of its forces, with Grimme's free-rotor entropy for modes under about 100 cm⁻¹. Small imaginary wavenumbers, which waters' nearly free turns often give, count as real. The terms include the spin's multiplicity and the symmetry number, which for a complex and its clusters is that of its donors on the nearest ideal polyhedron, halved if it's chiral and its ligand isn't. A linear complex has the whole molecule's, if that is larger. Other forms, conformers and orbital degeneracy aren't counted. Solutes are at 1 mol/L, and water is the pure liquid.", "energies": "Final energies are single points by PySCF, in the def2-TZVPD basis with density fitting, in SMD's continuum of water at 25 °C, with SMD18's radii for Br and I and at least 2 Å for each metal. Elements past Kr have def2's scalar-relativistic core potentials, and there is no other relativity, no spin–orbit coupling and no counterpoise correction. The second continuum is C-PCM, with 1.2 times the van der Waals radii (1.32 Å for H, and at least 2.4 Å for metals) and no surface tensions. The values in a vacuum are on the same structures. There most ions with two or more negative charges don't bind their last electrons, which only the basis holds in. Open shells are unrestricted. Several fillings of the centre's open shell were tried where its levels lie close.", "water": "With outer waters, a water molecule's chemical potential is the step from (H₂O)₁₂ to (H₂O)₁₃, by the means of about 16 searches of each. Without them, it's that of one molecule in the continuum, at 55.34 mol/L.", "properties": "Charges, spins and Wiberg's bond orders are of ωB97M-V's orbitals in SMD, in intrinsic atomic orbitals that are built on the free atoms' Hartree–Fock orbitals. The frontier levels are that calculation's too, where the lowest empty one is often a diffuse state, and the dipole is about the centre of mass.", "tests": "Of 464 species that were searched again with twice the starts, 13 came out over 14 kJ/mol lower with outer waters, which is 2.5 powers of ten in a constant, and 13 as much higher. The largest fall was 25 kJ/mol. Of 925 searches of outer waters on ions that had several, 1 ended over 25 kJ/mol above their middle one, or the lower of two. Such a stray is left out, but wouldn't be noticed in a complex with a ligand, which nearly always has only one. In 189 reactions with no outer waters, ωB97M-V/def2-QZVPPD was 2.9 kJ/mol from the main method on average (4.2% of their free energies' mean size). In 189 reactions with no outer waters, ωB97M-V by Psi4 was 0.9 kJ/mol from the main method on average (1.3% of their free energies' mean size).", "runs": "The runs below include those on rival forms, whose warnings needn't apply to the forms that are used."}, "results": [{"model": "with 12 outer waters", "equation": "[Fe(H₂O)₆]²⁺ + I⁻ ⇌ [FeI(H₂O)₅]⁺ + H₂O", "known_error": "Against 553 binding constants that were measured, or follow from measured constants, ωB97M-V's values with 12 outer waters were 2.5 powers of ten off on average (50% of their mean size), with a mean error of +1.8. The other methods' average misses were: PBE0-D3(BJ) 3.3, r²SCAN-D4 2.9, CCSD(T) 2.5 (on 131). Between like-charged cases that differ only in the ion or the ligand, the 2741 changes were off by 67% of their measured mean size, and 92% of the 1754 of a power of ten or more had the right sign. Within one oxidation state, the 2708 changes were off by 67% of their measured mean size, and 92% of the 1736 of a power of ten or more had the right sign. The check of ωB97M-V, whose marks were 2 powers of ten, 50% and 85%, was missed. For the 270 with a ligand that we class, like this one, as binding by one donor, the mean error was +0.3, with a standard deviation of 1.9. For the 137 with this case's charges, the mean error was +1.3, with a standard deviation of 2.0. For the 8 with this ion, the mean error was +4.6, with a standard deviation of 3.8. For the 4 with this ligand, the mean error was −0.8.", "scatter": "Independent searches of one solute's outer waters scatter by about 6 kJ/mol, which here is a standard deviation of about 1.3 in the value.", "log₁₀ K of binding": {"ωB97M-V": -1.5, "PBE0-D3(BJ)": -0.7, "r²SCAN-D4": -0.8}, "agreement": "The 3 methods agree in sign, and span 0.8, or 53% of ωB97M-V's value. They share the structures and the model of the water, whose errors aren't in that spread."}, {"model": "with no outer waters", "equation": "[Fe(H₂O)₆]²⁺ + I⁻ ⇌ [FeI(H₂O)₅]⁺ + H₂O", "known_error": "Against 553 binding constants that were measured, or follow from measured constants, ωB97M-V's values with no outer waters were 9.3 powers of ten off on average (185% of their mean size), with a mean error of +9.3. The other methods' average misses were: PBE0-D3(BJ) 10.0, r²SCAN-D4 10.1, LC-ωPBE-D3(BJ) 10.4, CCSD(T) 9.1 (on 188). Between like-charged cases that differ only in the ion or the ligand, the 2741 changes were off by 121% of their measured mean size, and 93% of the 1754 of a power of ten or more had the right sign. Within one oxidation state, the 2708 changes were off by 120% of their measured mean size, and 93% of the 1736 of a power of ten or more had the right sign. The check of ωB97M-V, whose marks were 2 powers of ten, 50% and 85%, was missed. For the 270 with a ligand that we class, like this one, as binding by one donor, the mean error was +6.9, with a standard deviation of 5.1. For the 137 with this case's charges, the mean error was +7.7, with a standard deviation of 4.2. For the 8 with this ion, the mean error was +8.9, with a standard deviation of 8.7. For the 4 with this ligand, the mean error was +4.8.", "log₁₀ K of binding": {"ωB97M-V": 2.8, "PBE0-D3(BJ)": 3.5, "r²SCAN-D4": 3.3, "LC-ωPBE-D3(BJ)": 3.7}, "agreement": "The 4 methods agree in sign, and span 0.9, or 32% of ωB97M-V's value. They share the structures and the model of the water, whose errors aren't in that spread.", "in_another_continuum": {"ωB97M-V in C-PCM": 2.8}}], "free_energy's_parts_kJ_per_mol": {"ωB97M-V energy in a vacuum": -762.8, "ωB97M-V SMD solvation": 750.6, "B3LYP-D4 nuclear motion, with spin and symmetry": -3.8, "total with no outer waters": -16.0, "ωB97M-V change to the model with outer waters": 24.8, "total with 12 outer waters": 8.8}, "species": [{"species": "[Fe(H₂O)₆]²⁺", "spin": "quintet", "spins_tried": ["quintet"], "ωB97M-V_⟨S²⟩": 6.005, "coordination_number": 6, "shape": "octahedral", "bonds_to_the_centre": [{"donor": "H₂O", "B3LYP-D4_lengths_Å": [2.141, 2.148, 2.154, 2.154, 2.155, 2.157], "ωB97M-V_bond_orders": [0.17, 0.17, 0.16, 0.16, 0.16, 0.16]}], "ωB97M-V_charges_e": {"Fe": 1.45, "H₂O, on average": 0.09}, "ωB97M-V_spin_on_the_centre": 3.8, "most_positive_proton": {"on": "O", "ωB97M-V_charge_e": 0.437, "B3LYP-D4_bond_length_Å": 0.971}, "ωB97M-V_levels_eV": {"highest filled": -8.986, "lowest empty": 0.289}, "ωB97M-V_dipole_D": 6.34, "ωB97M-V_SMD_solvation_energy_kJ_per_mol": -913.9, "B3LYP-D4_zero_point_energy_kJ_per_mol": 380.4, "symmetry_number": 24, "searched": {"relaxations by the learned potential": 264, "constitutions ranked by DFT": 10, "forms that DFT began to relax": 6}, "other_forms": [{"form": "[Fe(H₂O)₅]²⁺", "spin": "quintet", "shape": "trigonal bipyramidal", "donors": {"H₂O": 5}, "free_energy_above_it_with_no_outer_waters_kJ_per_mol": {"ωB97M-V": 20.1, "PBE0-D3(BJ)": 16.0, "r²SCAN-D4": 21.0, "LC-ωPBE-D3(BJ)": 14.2}}], "its_clusters_with_outer_waters": [{"hydrogen_bonds_given_to_the_outer_waters": 12, "hydrogen_bonds_taken_from_them": 2, "ωB97M-V_charge_on_them_e": 0.67, "B3LYP-D4_bonds_to_the_centre_Å": {"H₂O": [2.131, 2.146, 2.166, 2.175, 2.197, 2.209]}, "ωB97M-V_chemical_potential_less_that_with_no_outer_waters_kJ_per_mol": -25.3}, {"hydrogen_bonds_given_to_the_outer_waters": 11, "hydrogen_bonds_taken_from_them": 3, "ωB97M-V_charge_on_them_e": 0.6, "B3LYP-D4_bonds_to_the_centre_Å": {"H₂O": [2.154, 2.155, 2.157, 2.172, 2.178, 2.193]}, "ωB97M-V_chemical_potential_less_that_with_no_outer_waters_kJ_per_mol": -16.6}, {"hydrogen_bonds_given_to_the_outer_waters": 12, "hydrogen_bonds_taken_from_them": 3, "ωB97M-V_charge_on_them_e": 0.61, "B3LYP-D4_bonds_to_the_centre_Å": {"H₂O": [2.089, 2.152, 2.157, 2.18, 2.237, 2.241]}, "ωB97M-V_chemical_potential_less_that_with_no_outer_waters_kJ_per_mol": -15.1}]}, {"species": "I⁻", "spin": "singlet", "ωB97M-V_most_negative_donor's_charge_e": -1.0, "ωB97M-V_levels_eV": {"highest filled": -8.031, "lowest empty": 1.075}, "ωB97M-V_dipole_D": 0.0, "ωB97M-V_SMD_solvation_energy_kJ_per_mol": -234.9, "B3LYP-D4_zero_point_energy_kJ_per_mol": 0.0, "symmetry_number": 1, "its_clusters_with_outer_waters": [{"hydrogen_bonds_given_to_the_outer_waters": 0, "hydrogen_bonds_taken_from_them": 4, "ωB97M-V_charge_on_them_e": -0.2, "ωB97M-V_chemical_potential_less_that_with_no_outer_waters_kJ_per_mol": -5.4}, {"hydrogen_bonds_given_to_the_outer_waters": 0, "hydrogen_bonds_taken_from_them": 5, "ωB97M-V_charge_on_them_e": -0.24, "ωB97M-V_chemical_potential_less_that_with_no_outer_waters_kJ_per_mol": -13.8}, {"hydrogen_bonds_given_to_the_outer_waters": 0, "hydrogen_bonds_taken_from_them": 4, "ωB97M-V_charge_on_them_e": -0.22, "ωB97M-V_chemical_potential_less_that_with_no_outer_waters_kJ_per_mol": -7.8}]}, {"species": "[FeI(H₂O)₅]⁺", "spin": "quintet", "spins_tried": ["quintet"], "ωB97M-V_⟨S²⟩": 6.006, "coordination_number": 6, "shape": "octahedral", "opposite_each_other": ["H₂O and H₂O", "H₂O and H₂O", "H₂O and I"], "bonds_to_the_centre": [{"donor": "I", "B3LYP-D4_lengths_Å": [2.817], "ωB97M-V_bond_orders": [0.28]}, {"donor": "H₂O", "B3LYP-D4_lengths_Å": [2.15, 2.161, 2.162, 2.162, 2.186], "ωB97M-V_bond_orders": [0.16, 0.15, 0.16, 0.15, 0.14]}], "ωB97M-V_charges_e": {"Fe": 1.38, "I": -0.81, "H₂O, on average": 0.08}, "ωB97M-V_spin_on_the_centre": 3.79, "most_positive_proton": {"on": "O", "ωB97M-V_charge_e": 0.436, "B3LYP-D4_bond_length_Å": 0.972}, "ωB97M-V_levels_eV": {"highest filled": -8.401, "lowest empty": 0.402}, "ωB97M-V_dipole_D": 18.01, "ωB97M-V_SMD_solvation_energy_kJ_per_mol": -367.5, "B3LYP-D4_zero_point_energy_kJ_per_mol": 320.2, "symmetry_number": 4, "searched": {"relaxations by the learned potential": 132, "constitutions ranked by DFT": 5, "forms that DFT began to relax": 6}, "other_forms": [{"form": "[FeI(H₂O)₄]⁺", "spin": "quintet", "shape": "trigonal bipyramidal", "donors": {"I": 1, "H₂O": 4}, "free_energy_above_it_with_no_outer_waters_kJ_per_mol": {"ωB97M-V": 10.0, "PBE0-D3(BJ)": 5.7, "r²SCAN-D4": 6.7, "LC-ωPBE-D3(BJ)": 4.9}}], "B3LYP-D4_harmonic_wavenumbers_cm⁻¹": "45 66 74 91 97 106 114 121 127 129 136 140 143 174 202 232 259 298 312 317 337 344 374 393 429 514 533 550 568 575 1572 1573 1579 1581 1583 3740 3745 3746 3747 3757 3816 3819 3822 3823 3832", "B3LYP-D4_atoms_Å": "Fe 0.000 0.000 0.000; I -1.261 -2.482 0.429; O 0.817 2.010 -0.268; O 2.009 -0.778 -0.187; O 0.393 0.295 2.106; O -0.148 -0.196 -2.147; O -1.876 1.045 0.088; H 2.109 -1.577 -0.729; H 0.461 1.212 2.421; H -1.864 1.923 0.506; H 0.786 2.386 -1.163; H 0.586 0.147 -2.683; H -0.183 -0.160 2.742; H 2.425 -0.991 0.665; H -0.335 -1.082 -2.496; H 1.728 2.147 0.037; H -2.621 0.570 0.493", "its_clusters_with_outer_waters": [{"hydrogen_bonds_given_to_the_outer_waters": 9, "hydrogen_bonds_taken_from_them": 6, "ωB97M-V_charge_on_them_e": 0.36, "B3LYP-D4_bonds_to_the_centre_Å": {"I": [2.975], "H₂O": [2.133, 2.143, 2.172, 2.175, 2.186]}, "ωB97M-V_chemical_potential_less_that_with_no_outer_waters_kJ_per_mol": -12.2}], "the_first_cluster's_B3LYP-D4_atoms_Å": "Fe 0.000 0.000 0.000; I -1.544 -2.537 0.182; O 0.915 1.954 -0.269; O 1.949 -0.946 0.165; O 0.085 0.285 2.166; O 0.041 -0.376 -2.099; O -1.863 1.058 -0.055; H 1.967 -1.939 0.155; H -0.544 0.948 2.549; H -1.715 1.966 0.302; H 0.854 2.310 -1.191; H 0.808 -0.078 -2.655; H -0.065 -0.552 2.678; H 2.385 -0.662 1.001; H -0.147 -1.293 -2.355; H 1.853 2.090 0.014; H -2.559 0.675 0.541; O -1.083 3.550 0.903; H -0.239 3.204 0.539; H -1.501 4.087 0.185; O 3.864 0.260 -1.478; H 3.935 1.064 -0.923; H 3.230 -0.290 -0.964; O 2.804 0.381 2.419; H 1.832 0.482 2.550; H 3.167 0.067 3.261; O -2.387 4.745 -1.181; H -1.926 5.454 -1.654; H -2.319 3.951 -1.770; O 0.674 2.799 -2.847; H 1.029 3.660 -3.116; H 1.258 2.114 -3.255; O -3.536 0.258 1.929; H -3.008 0.843 2.518; H -3.262 -0.644 2.156; O 2.133 0.623 -3.486; H 2.873 0.520 -2.825; H 2.446 0.257 -4.326; O 3.509 2.209 0.537; H 3.412 1.642 1.339; H 3.831 3.068 0.846; O -0.316 -2.058 3.467; H 0.520 -2.493 3.695; H -0.651 -2.549 2.690; O -1.756 2.071 3.086; H -1.664 2.507 3.947; H -1.602 2.763 2.400; O 1.837 -3.642 0.032; H 0.863 -3.703 0.104; H 2.172 -4.100 0.819; O -2.069 2.399 -2.592; H -1.108 2.496 -2.776; H -2.103 1.800 -1.819"}], "run_times": ["a search by a learned potential (OrbMol-v2, with a cheap continuum), with single points by B3LYP-D4 in C-PCM water in PySCF, 2 runs (3 to 22 atoms): 18 to 228 s each on 8 vCPUs (AMD EPYC).", "relaxation of the likeliest forms by B3LYP-D4 in C-PCM water, in PySCF, 3 runs (19 to 22 atoms): 346 to 2,071 s each on 8 vCPUs (AMD EPYC, Intel Xeon).", "a search by a learned potential (OrbMol-v2, with a cheap continuum), with single points and forces by B3LYP-D4 in C-PCM water in PySCF, 2 runs (20 to 22 atoms): 222 to 258 s each on 8 vCPUs (AMD EPYC).", "relaxation of the likeliest forms by B3LYP-D4 in C-PCM water, in PySCF (3 atoms): 17 s on 4 vCPUs (AMD EPYC).", "vibrations by B3LYP-D4 in C-PCM water, in PySCF (3 atoms): 5 s on 4 vCPUs (AMD EPYC).", "def2-TZVPD single points in PySCF, in four functionals in SMD water, and in ωB97M-V also in C-PCM and a vacuum, 11 runs (1 to 19 atoms): 9 to 669 s each on 4 vCPUs (AMD EPYC, Intel Xeon).", "vibrations by B3LYP-D4 in C-PCM water, in PySCF, 5 runs (14 to 19 atoms): 194 to 456 s each on 16 vCPUs (AMD EPYC).", "a search of outer waters by a learned potential (OrbMol-v2, with a cheap continuum), 7 runs (37 to 55 atoms): 407 to 1,347 s each on 32 vCPUs (AMD EPYC, Intel Xeon).", "relaxation with outer waters by B3LYP-D4 in C-PCM water, in PySCF, 7 runs (37 to 55 atoms): 264 to 2,263 s each on 16 vCPUs (AMD EPYC, Intel Xeon).", "vibrations with outer waters by B3LYP-D4 in C-PCM water, in PySCF, 15 runs (37 to 55 atoms): 628 to 2,905 s each on 32 vCPUs (AMD EPYC, Intel Xeon).", "def2-TZVPD single points in PySCF, in three functionals in SMD water, 4 runs (53 to 55 atoms): 1,197 to 1,500 s each on 16 vCPUs (AMD EPYC, Intel Xeon).", "single point by B3LYP-D4 in C-PCM water, in PySCF (1 atoms): 11 s on 4 vCPUs (Intel Xeon).", "def2-TZVPD single points in PySCF, in three functionals in SMD water, 3 runs (37 atoms): 615 to 781 s each on 8 vCPUs (AMD EPYC)."]}